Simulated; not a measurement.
{"formula": "Zr2PTe", "space_group": "R3m", "property": "optical response and colour of a metal", "method": {"name": "r²SCAN", "program": "dft", "known_error": "In our tests on 21 metals, its reflectance near 633 nm missed the measured one by 4 percentage points in the median, but by 19 to 28 in copper, TiN and AuAl₂, and in an earlier test by 38 in VN."}, "notes": ["The spectrum is that of independent particles, without local fields or spin–orbit coupling. The free electrons' damping isn't calculated, but taken as 0.1 eV. The transitions between bands are smeared by 0.1 eV, and their lifetimes, which would smooth peaks and dips, are left out.", "A reflectance is a flat surface's at normal incidence, and the colour is that of its mirror reflection in daylight. They and ε are means over polarisations. The film is free-standing and has that mean ε, and the sunlight is AM1.5G. The sphere is far smaller than the wavelength, and a value for a range is a mean over photon energy. The dip is the lowest clear local minimum from 390 to 750 nm, and its place is only rough.", "The lowest plasmon is taken as the first energy at which ε₁ rises through zero with an ε₂ under 2, or under 5 if that zero is sharp. The strongest peak of energy loss can lie far higher. Over 8 eV ε₁ often grazes zero, so the plasmon can be many eV wide, and another zero could have counted. Its energy hasn't been tested against measurement."], "caution": "The crystal's structure or ground state is in some doubt; see the notes after the results.", "values": {"unscreened_plasma_energy_of_free_electrons_eV": 4.5, "polarisation_of_plasmon_and_onset": "none, as they are those of the mean ε", "lowest_plasmon_eV": 18.42, "interband_onset_eV": null, "reflectance_percent": {"450 nm": 37, "550 nm": 39, "633 nm": 44, "650 nm": 45}, "permittivity_at_633_nm": {"ε1": 0.87, "ε2": 12}, "dip_in_reflectance": {"wavelength_nm": 480, "reflectance_percent": 36}, "interband_ε2": {"0.5 eV": 19, "0.75 eV": 29, "1 eV": 29, "1.25 eV": 17, "1.5 eV": 17, "2 eV": 12, "3 eV": 11, "5 eV": 10}, "colour_CIELAB": {"L*": 69, "a*": 3, "b*": 4, "C*": 5}, "sunlight_absorbed_by_an_opaque_piece_percent": 50, "daylight_through_a_10_nm_film_percent": 38, "width_of_hyperbolic_range_eV": 0.0, "absorption_of_a_small_sphere_in_water_um2_per_um3": {"400 to 700 nm": 17, "700 to 1350 nm": 7.7}, "mean_interband_ε2_from_800_to_2500_nm": 23}, "structure": {"cell": {"a": 3.827, "c": 20.384}, "sites": [["Zr", "3a", 0, 0, 0], ["Zr", "3a", 0, 0, 0.2012], ["P", "3a", 0, 0, 0.6002], ["Te", "3a", 0, 0, 0.7691]], "relaxed_in": "r²SCAN", "starting_structure": "a calculated one from the Alexandria database"}, "ground_state": {"method": "r²SCAN", "program": "dft", "energy_above_hull_meV_per_atom": 76, "magnetic_order": "none"}, "notes_on_the_results": {"notes": ["The mean ε₁ first rises through zero at 1.81 eV, but with an ε₂ of 14 that is too damped to count as a plasmon. The lowest zero that is sharp, or has little loss, is the plasmon at 18.42 eV.", "Up to 8 eV, the mean ε₂ of the transitions between bands has local peaks of 31 at 0.9 eV and 12 at 3.6 eV. It is already over 1 at 0.3 eV, the lowest energy that is looked at, so no onset is given. A clear window, in which it stays under 1 just above the plasmon, is looked for only where the plasmon lies under 5 eV.", "The absorption of a small sphere of it in water has no strong, clear peak between 0.5 and 5 eV, but rises to 48 μm² per μm³ by 5 eV. The sphere's plasmon needs ε₁ near −3.5 and a small ε₂.", "From 1.36 eV to 1.88 eV, ε₁ is negative for one polarisation and positive for another, and that is the widest of several such stretches. But to count as hyperbolic it has to be larger in size than ε₂ in both, and no such range is 0.05 eV wide. Within that stretch it comes nearest at 1.48 eV, where ε is 1.6 + 16i across c and −5.2 + 20i along c.", "The remaining notes are on the crystal's structure and ground state.", "The crystal lies 76 meV per atom above another structure of this formula, one built by analogy with a form of Zr₂CS, in space group P6_3/mmc."]}, "run_times": {"this_property": ["r²SCAN single point with independent-particle optics (4 atoms, 864 k-points, 36 empty bands, k·p interpolation between the k-points): 20 min on 4 vCPUs (AMD EPYC)."]}}